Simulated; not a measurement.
{"defect": "a vacancy of N", "passivant": "O", "place": "1.5 Å into the amorphous Si₃N₄ from interface 1, the metal face, (0001), of Al₀.₂₅Ga₀.₇₅N under Si₃N₄", "stack": "Si₃N₄ on the polar faces of Al₀.₂₅Ga₀.₇₅N", "series": ["the passivants of one N vacancy (at N240, a vacancy of N) in a stack of Si₃N₄ on the polar faces of Al₀.₂₅Ga₀.₇₅N, by the passivant", "O at the N vacancy of amorphous Si₃N₄ in a stack of Si₃N₄ on the polar faces of Al₀.₂₅Ga₀.₇₅N, by its depth at interface 1, the metal face, (0001), of Al₀.₂₅Ga₀.₇₅N under Si₃N₄", "O, at the vacancy that N240 leaves in a stack of Si₃N₄ on the polar faces of Al₀.₂₅Ga₀.₇₅N, and in stacks of the same bonding, by the channel's share of Al"], "model": "The clean cell has 292 atoms and is 11.5 × 11.5 Å in the plane. It repeats 12 Å of Al₀.₂₅Ga₀.₇₅N and 11 Å of amorphous Si₃N₄, with no vacuum. In the plane the Al₀.₂₅Ga₀.₇₅N has r²SCAN's lattice constant of GaN (a = 3.184 Å). About a quarter of each plane's cations are Al, at random, but its band edges are an ordered alloy's. The film is one small network of about 3.0 g/cm³, which stands in for the glass. 10% of its atoms are H, which its band edges and permittivity leave out. Interface 1 has ten Ga–N and three Al–N bonds to the film. Interface 2 has seven N–Si bonds to the film, with three threefold N atoms left unbonded to it. Both faces' bonding was chosen by counting electrons, to fill every bond and to offset the crystal's polarisation. In r²SCAN the highest filled level, which lies mostly on N in the film, is 0.5 eV over the channel's valence edge. The cell has one twofold N atom, five fourfold N atoms and one fivefold Si atom. The cell has the bonds of a model of Si₃N₄ on the polar faces of GaN. That is one of 48 networks that were annealed by switching bonds under a model of springs, with 21 H atoms on chosen sorts of site. The learned potential PET-MAD relaxed the lowest, and r²SCAN chose among eight for a low energy, a clean gap, a small field in the channel and a usual density. The cell was aged until 47 anneals and pushes with PET-MAD proposed nothing that r²SCAN put 0.01 eV lower. r²SCAN then relaxed its atoms and its period. A real interface has many local structures, and this is only one.", "method": "Plane-wave PAW DFT in our DFT code, with waves that fade out about a cutoff of 510 eV and end at 561, the one k-point (¼, ¼, ¼) and 0.01 eV of Gaussian smearing. The meta-GGA r²SCAN and the screened hybrid HSE06 each relaxed all the atoms, at a fixed lattice. The learned potential PET-MAD, which knows no charge, relaxed 72 starts of the bare defect and 48 with the passivant, and proposed their forms. Rough neutral single points, and then the relaxed states' orbitals, suggested which charges could be stable with the Fermi level between about 0.0 and 5.1 eV on HSE06's scale below. No charge past ±4 was tried, nor past ±2 in a cell that differs from the clean one only by an O atom or an added H. r²SCAN relaxed the likeliest forms, and any that were built by rule, with the charge +3, +2, +1, 0, −1 or −2 when bare and +1, 0 or −1 with the passivant. In each charge that the bare defect or the passivated one held, it also relaxed any new form among the lowest two that another learned potential found from those forms and 32 or more distortions. For the bare and the passivated defect that search had two rounds, whose starts and forms are counted together, repeats included. The second had more and other distortions, and handed up to twice as many forms to r²SCAN. HSE06 relaxed the lowest of them, and further starts. Each charge's lowest state was then solved again with a free spin and a search for lower electronic states. A charge counts only if it stays at the defect, and its periodic images are removed by this study's own solution of Komsa and Pasquarello's model for layered dielectrics. The single points are only of the charges that HSE06 holds. So small a cell can't show a shallow level. A layer's band edges are calculated apart, in the same functional on a k-mesh, and lined up by the potential at its inner atoms. They are the bulk material's, and lack a thin layer's confinement, though a monolayer's are those of the lone sheet. A crystal's have r²SCAN's shift from spin–orbit coupling, which nothing else has, and a glass's lie in the tails of its bands. No energy has vibrations or temperature.", "known_errors": "Against 10 measured activation energies of H₂'s reaction with dangling bonds and of the H's loss, with zero-point terms, HSE06 was 0.35 eV off on average (16% of their size). That missed our marks, but beat predicting no change between like cases. The others' mean misses were: HISS 0.36 eV (17%), r²SCAN 0.39 eV (18%). At the Si and Ge of a channel, its barriers counted from H₂ in the gas were on average 0.33 eV too low (21%), and its energies to free an H atom 0.48 eV too high (18%). Some of the measured barriers count from H₂ dissolved in the oxide, which could move that first error by 0.1 eV (6%) either way. Those are all in Si, SiGe, SiC or SiO₂, and no other material's, passivant's or step's energy was checked. r²SCAN's anharmonic X–H stretches were on average 2.6% from 12 measured ones, some of them on free surfaces. That failed our check, as it did no better between like cases than predicting no change. Against 10 measured levels of dangling bonds at Si and SiC under SiO₂, HSE06 was 0.58 eV off on average (28% of the gap). That failed our check, as it did no better between like cases than predicting no change. On Si its +1/0 levels were on average 0.31 eV too low (28%), and its 0/−1 levels 0.13 eV too high (12%). On SiC those of a C adatom over a second-layer C, which may not be the measured centre, were 2.01 eV too high (62%). On the hollow site, which was tried afterwards, its +1/0 level was 0.43 eV too low (13%), and its 0/−1 level 0.92 eV too high (28%). Against 46 measured levels of main-group defects in bulk crystals, placed in the middle of such stacks' channels, HSE06 gave a value for 43, and was 0.13 eV off on average (7% of the gap). That missed our marks, but beat predicting no change between like cases. Against 24 measured levels of transition metals placed likewise, HSE06 was 0.18 eV off on average (13% of the gap). That passed our check. Against 9 measured levels in insulators, which are less surely assigned, HSE06 gave a value for 7, and was 0.54 eV off on average (8% of the insulator's calculated gap), mostly too low. That missed our marks, but beat predicting no change between like cases. Against 36 measured valence offsets at insulators, HSE06 was 0.73 eV off on average (36% of their size), mostly too low. That missed our marks, but beat predicting no change between like cases. HSE06's isotropic hyperfine couplings were a median of 22% from 9 measured ones. That missed our marks, but beat predicting no change between like cases. This stack's HSE06 barrier for holes from Al₀.₂₅Ga₀.₇₅N into amorphous Si₃N₄, at its (0001) face, is 0.83 eV (19% of the latter layer's calculated gap) under one laboratory's measurement. This stack's HSE06 barrier for electrons from Al₀.₂₅Ga₀.₇₅N into amorphous Si₃N₄, at its (0001) face, is 0.70 eV (94%) over one laboratory's measurement. At the nitride's K centre (a dangling bond on Si with three N behind it), HSE06 had the neutral's spin on that Si, as measured, at 6 of 6 sites, and the measured negative U at 2 of 6 sites (with no value at 1). The mean of its two levels was 1.22 eV too low (27% of the gap). This is no independent check. A 4×4 k-mesh moved r²SCAN's formation energies of seven defects by up to 0.03 eV (about 1%) in a stack on Si that is 12 Å wide, and a Si vacancy's by 0.18 eV (about 5%) in one of 11 Å. The search for forms had one round unless the method says two, and it can miss a lower one, above all in a glass. After one round, a harder search put some charge over 0.1 eV lower in r²SCAN in 18 of 70 random defects, by 0.55 eV on average (19% of those formation energies) and up to 1.3. After two, a third round did so in 8 of 50 others, by 0.47 eV on average (23% of those formation energies) and up to 1.0. A state with fewer than two unpaired electrons had our DFT code's light search for lower electronic states, and its standard one lowered none of 180 such states. In 139 defects, VASP's r²SCAN levels on the same structures differed by 0.02 eV on average (0.8% of the first layer's HSE06 gap). In 73 cases drawn at random, a wider search from another seed found a passivated form over 0.1 eV lower in r²SCAN for 21, by up to 3.44 eV (74% of its binding energy). In 69 cases, VASP's r²SCAN binding energy on the same structures differed by 0.03 eV on average (0.5%).", "notes": ["In HSE06 the valence band of amorphous Si₃N₄ reaches into the gap of Al₀.₂₅Ga₀.₇₅N, to 0.67 eV, so a level or a Fermi level under that lies in that band.", "Bare: In HSE06's charge +1, 0 and −1 one of the stack's own H atoms has left its bond (N155–H156), which makes another defect. Its energy and levels include that reaction.", "With the passivant: In HSE06's charge +1 and 0 one of the stack's own H atoms has left its bond (N153–H154), which makes another defect. Its energy and levels include that reaction."], "conventions": "Edges, levels and orbitals count from each functional's own valence edge of Al₀.₂₅Ga₀.₇₅N, where that layer comes nearest to the bare defect. A built-in field makes that edge vary with depth, which moves any energy that changes the charge. A binding energy is what it takes to remove the passivant, and a reaction energy is negative where passivation gives energy off. An energy at an edge or at mid-gap has the Fermi level there in Al₀.₂₅Ga₀.₇₅N, and each defect in its lowest held charge. Atoms keep their numbers in the clean stack, added ones follow those, and z runs across the layers. Each near atom is at its periodic image nearest the defect, so a bond may cross the cell's edge. An IAO charge is an atom's charge in our DFT code's intrinsic atomic orbitals.", "band_edges_eV": {"HSE06": {"Al₀.₂₅Ga₀.₇₅N": {"valence": 0.0, "conduction": 3.72}, "amorphous Si₃N₄": {"valence": 0.67, "conduction": 5.12}}, "HISS": {"Al₀.₂₅Ga₀.₇₅N": {"valence": 0.0, "conduction": 4.6}, "amorphous Si₃N₄": {"valence": 0.61, "conduction": 5.88}}, "TASK": {"Al₀.₂₅Ga₀.₇₅N": {"valence": 0.0, "conduction": 3.68}, "amorphous Si₃N₄": {"valence": 0.75, "conduction": 5.27}}, "r²SCAN": {"Al₀.₂₅Ga₀.₇₅N": {"valence": 0.0, "conduction": 2.9}, "amorphous Si₃N₄": {"valence": 0.74, "conduction": 4.29}}, "G₀W₀ from HSE06, in the bulk crystal, on HSE06's scale, with no like correction to the defect's levels": {"known_error": "G₀W₀'s edges aren't shown to be better than the hybrids'. It has no vertex terms or vibrations, its gap of Si is 1.41 eV, or 26% over the 1.12 measured at room temperature, and a start from r²SCAN made seven crystals' gaps 6 to 15% narrower.", "Al₀.₂₅Ga₀.₇₅N": {"valence": -0.83, "conduction": 3.66}}}, "binding_energy_eV": {"against a free O atom": {"with both in charge +1": {"HSE06": 7.45, "HISS": 7.69, "r²SCAN": 7.7}, "with both in charge 0": {"HSE06": 6.76, "HISS": 7.03, "r²SCAN": 6.99}, "with both in charge −1": {"HSE06": 6.67, "HISS": 6.92, "r²SCAN": 6.95}, "at the valence edge": {"HSE06": 7.45, "HISS": 7.69, "r²SCAN": 7.7}, "at mid-gap": {"HSE06": 7.45, "HISS": 7.69, "r²SCAN": 7.7}, "at the conduction edge": {"HSE06": 6.67, "HISS": 6.92, "r²SCAN": 6.95}}}, "reaction_energy_at_mid-gap_eV": {"exchanging atoms with O₂ molecules": {"HSE06": -4.74, "HISS": -5.16, "r²SCAN": -4.88}, "from H₂O, giving off H₂": {"HSE06": -2.12, "HISS": -2.4, "r²SCAN": -2.39}}, "effect on the gap of Al₀.₂₅Ga₀.₇₅N": {"bare, it has a deep level in the gap; with the passivant, it has a deep level in the gap": ["HSE06", "HISS", "TASK", "r²SCAN"]}, "lowest_held_charges_as_the_Fermi_level_rises_through_that_gap": {"bare": {"HSE06": ["+1", "−1"], "HISS": ["+1", "−1"], "TASK": ["+1", "−1"], "r²SCAN": ["+1", "−1"]}, "passivated": {"HSE06": ["+1", "−1"], "HISS": ["+1", "−1"], "TASK": ["+1", "−1"], "r²SCAN": ["+1", "−1"]}}, "charge_transition_levels_eV": {"bare": {"+1/0, which are never the lowest together in HSE06": {"HSE06": 2.75, "HISS": 3.28, "TASK": 2.27, "r²SCAN": 2.07}, "+1/−1": {"HSE06": 2.48, "HISS": 3.0, "TASK": 2.02, "r²SCAN": 1.84}, "0/−1, which are never the lowest together in HSE06": {"HSE06": 2.2, "HISS": 2.72, "TASK": 1.76, "r²SCAN": 1.61}}, "passivated": {"+1/0, which are never the lowest together in HSE06": {"HSE06": 3.45, "HISS": 3.94, "TASK": 3.07, "r²SCAN": 2.78}, "+1/−1": {"HSE06": 2.87, "HISS": 3.38, "TASK": 2.45, "r²SCAN": 2.22}, "0/−1, which are never the lowest together in HSE06": {"HSE06": 2.29, "HISS": 2.83, "TASK": 1.82, "r²SCAN": 1.65}}}, "agreement_of_the_functionals": {"spread_of_the_binding_energy_at_mid-gap": "0.25 eV, or 3% of HSE06's binding energy", "all_give_the_reaction_with_the_elements_one_sign": true}, "bare_at_mid-gap_in_HSE06": [{"charge": "+1", "net_spin_moment_mu_B": 0, "atoms": [{"atom": "Si229", "bonds_angstrom": {"N291": 1.735, "N285": 1.767, "N242": 1.842, "Si218": 2.469}, "bond_angles_degrees": [85.7, 86.6, 95.1, 97.3, 127.9, 144.8], "iao_charge": 0.96, "iao_charge_in_the_clean_stack": 1.46}, {"atom": "Si218", "bonds_angstrom": {"N276": 1.741, "N153": 1.756, "N269": 1.757, "Si229": 2.469}, "bond_angles_degrees": [90.3, 104.3, 111.4, 113.7, 116.3, 118.7], "iao_charge": 1.23, "iao_charge_in_the_clean_stack": 1.47}, {"atom": "Ga142", "bonds_angstrom": {"N121": 1.881, "N135": 1.887, "N126": 1.893}, "bond_angles_degrees": [115.0, 120.0, 121.2], "iao_charge": 0.92, "iao_charge_in_the_clean_stack": 0.89}, {"atom": "N153", "bonds_angstrom": {"Si218": 1.756, "Si200": 1.808, "Al144": 1.952}, "bond_angles_degrees": [115.1, 116.9, 121.0], "iao_charge": -1.08, "iao_charge_in_the_clean_stack": -0.93}, {"atom": "H154", "bonds_angstrom": {"N272": 1.021}, "iao_charge": 0.32, "iao_charge_in_the_clean_stack": 0.32}, {"atom": "N155", "bonds_angstrom": {"Si215": 1.716, "Si231": 1.786, "Ga150": 1.988}, "bond_angles_degrees": [87.3, 126.8, 129.7], "iao_charge": -1.03, "iao_charge_in_the_clean_stack": -0.91}, {"atom": "H156", "bonds_angstrom": {"N242": 1.016}, "iao_charge": 0.34, "iao_charge_in_the_clean_stack": 0.32}], "distances_across_the_defect_angstrom": {"Si229–Si218": 2.47, "Si229–Ga142": 3.97, "Si218–Ga142": 4.07}, "new_bonds_angstrom": {"H154–N272": 1.02, "H156–N242": 1.02, "Si218–Si229": 2.47}, "broken_bonds_angstrom": {"N153–H154": 2.32, "N155–H156": 2.45}, "largest_move_of_a_host_atom_angstrom": {"within 5 Å": 1.4, "beyond": 0.19}, "localised_orbitals": [{"eV": 3.8, "spin": "both", "filling": 0.0, "share_on_the_near_atoms": 0.67, "largest_shares": {"Ga142": 0.27, "Si229": 0.12, "N126": 0.06, "N135": 0.06}}, {"eV": 4.82, "spin": "both", "filling": 0.0, "share_on_the_near_atoms": 0.39, "largest_shares": {"Si229": 0.17, "Si194": 0.12, "Si218": 0.04, "N291": 0.04}}], "included_correction_for_periodic_images_eV": 0.1}], "passivated_in_HSE06": [{"charge": "+1", "net_spin_moment_mu_B": 0, "atoms": [{"atom": "O293", "bonds_angstrom": {"Si229": 1.588, "Si218": 1.707}, "bond_angles_degrees": [122.8], "iao_charge": -0.86}, {"atom": "N153", "bonds_angstrom": {"Si218": 1.748, "Si200": 1.775, "Al144": 1.931}, "bond_angles_degrees": [116.4, 117.8, 119.9], "iao_charge": -1.1, "iao_charge_in_the_clean_stack": -0.93}, {"atom": "H154", "bonds_angstrom": {"N272": 1.024}, "iao_charge": 0.32, "iao_charge_in_the_clean_stack": 0.32}], "new_bonds_angstrom": {"H154–N272": 1.02, "Si218–O293": 1.71, "Si229–O293": 1.59}, "broken_bonds_angstrom": {"N153–H154": 2.34}, "largest_move_of_a_host_atom_angstrom": {"within 5 Å": 1.37, "beyond": 0.15}, "included_correction_for_periodic_images_eV": 0.09, "near_atoms_angstrom": {"O293": [-0.17, 0.0, -0.14], "Si229": [-0.94, 0.78, 1.0], "Si218": [0.62, -1.49, 0.12], "N153": [2.11, -1.18, -0.74], "N276": [-0.53, -2.53, -0.67], "N285": [-0.61, 0.23, 2.62], "N269": [0.93, -1.77, 1.83], "N291": [-0.77, 2.46, 1.14], "N242": [-2.65, 0.83, 1.3], "Ga142": [-1.07, 0.39, -2.87], "H160": [1.26, 2.75, -0.97], "H154": [3.01, 0.97, -0.71], "Al144": [2.0, -0.55, -2.56], "N126": [0.24, -0.93, -3.18], "Si205": [0.63, -0.66, 3.27], "Si203": [0.7, 2.89, 1.92], "N241": [2.35, 2.18, 1.55], "Si200": [3.53, -2.12, -0.21], "N272": [3.72, 1.71, -0.77]}}, {"charge": "0", "net_spin_moment_mu_B": 1, "atoms": [{"atom": "O293", "bonds_angstrom": {"Si229": 1.573, "Si218": 1.664}, "bond_angles_degrees": [128.6], "iao_charge": -0.86}, {"atom": "Ga142", "bonds_angstrom": {"N135": 2.0, "N121": 2.0, "N126": 2.034}, "bond_angles_degrees": [107.1, 109.0, 109.1], "iao_charge": 0.58, "iao_charge_in_the_clean_stack": 0.89}, {"atom": "N153", "bonds_angstrom": {"Si218": 1.748, "Si200": 1.759, "Al144": 1.952}, "bond_angles_degrees": [116.0, 117.2, 121.7], "iao_charge": -1.1, "iao_charge_in_the_clean_stack": -0.93}, {"atom": "H154", "bonds_angstrom": {"N272": 1.024}, "iao_charge": 0.32, "iao_charge_in_the_clean_stack": 0.32}], "new_bonds_angstrom": {"H154–N272": 1.02, "Si218–O293": 1.66, "Si229–O293": 1.57}, "broken_bonds_angstrom": {"N153–H154": 2.34}, "largest_move_of_a_host_atom_angstrom": {"within 5 Å": 1.36, "beyond": 0.1}, "hirshfeld_spins": {"Ga142": 0.45, "N135": 0.08, "N121": 0.08}, "hyperfine_couplings_MHz": [{"atom": "Ga142", "isotope": "Ga-69", "isotropic": 3306.2, "principal_values": [3212.2, 3215.8, 3490.5]}, {"atom": "O293", "isotope": "O-17", "isotropic": -77.7, "principal_values": [-91.9, -70.8, -70.5]}, {"atom": "N135", "isotope": "N-14", "isotropic": 51.3, "principal_values": [47.4, 47.6, 58.9]}, {"atom": "N121", "isotope": "N-14", "isotropic": 32.6, "principal_values": [28.5, 28.6, 40.6]}], "localised_orbitals": [{"eV": 2.66, "spin": "up", "filling": 1.0, "share_on_the_near_atoms": 0.63, "largest_shares": {"Ga142": 0.43, "N135": 0.09, "N121": 0.09, "O293": 0.08}}], "included_correction_for_periodic_images_eV": 0.0}, {"charge": "−1", "net_spin_moment_mu_B": 0, "atoms": [{"atom": "O293", "bonds_angstrom": {"Si218": 1.607, "Si229": 1.621}, "bond_angles_degrees": [145.0], "iao_charge": -0.92}, {"atom": "Si229", "bonds_angstrom": {"O293": 1.621, "N291": 1.752, "N242": 1.78, "Ga142": 2.503}, "bond_angles_degrees": [88.1, 91.0, 105.6, 116.8, 126.2, 129.7], "iao_charge": 1.19, "iao_charge_in_the_clean_stack": 1.46}, {"atom": "N285", "bonds_angstrom": {"Si205": 1.599, "Si197": 1.639}, "bond_angles_degrees": [129.7], "iao_charge": -1.19, "iao_charge_in_the_clean_stack": -1.15}], "new_bonds_angstrom": {"Ga142–Si229": 2.5, "Si218–O293": 1.61, "Si229–O293": 1.62}, "broken_bonds_angstrom": {"Si229–N285": 3.04}, "largest_move_of_a_host_atom_angstrom": {"within 5 Å": 0.82, "beyond": 0.18}, "included_correction_for_periodic_images_eV": 0.09}], "higher_forms_with_the_passivant": {"charge +1": {"HSE06": [{"eV_higher": 0.15, "net_spin_moment_mu_B": 0, "new_bonds_angstrom": {"Si218–O293": 1.69, "Si229–O293": 1.59}}], "r²SCAN": [{"eV_higher": 0.15, "net_spin_moment_mu_B": 0, "new_bonds_angstrom": {"Si218–O293": 1.69, "Si229–O293": 1.6}}, {"eV_higher": 1.12, "net_spin_moment_mu_B": 0, "new_bonds_angstrom": {"Si218–O293": 1.68, "Si229–O293": 1.6}}]}, "charge 0": {"HSE06": [{"eV_higher": 0.06, "net_spin_moment_mu_B": 1, "new_bonds_angstrom": {"Si218–O293": 1.65, "Si229–O293": 1.58}}], "r²SCAN": [{"eV_higher": 0.06, "net_spin_moment_mu_B": 1, "new_bonds_angstrom": {"Si218–O293": 1.66, "Si229–O293": 1.58}}, {"eV_higher": 0.69, "net_spin_moment_mu_B": 1, "new_bonds_angstrom": {"Ga142–O293": 1.82, "H154–N272": 1.03, "Si229–O293": 1.61}, "broken_bonds_angstrom": {"N153–H154": 2.28}}, {"eV_higher": 0.76, "net_spin_moment_mu_B": 1, "new_bonds_angstrom": {"Ga142–Si229": 2.53, "Si218–O293": 1.62, "Si229–O293": 1.62}, "broken_bonds_angstrom": {"Si229–N285": 3.05}}]}, "charge −1": {"HSE06": [{"eV_higher": 0.07, "net_spin_moment_mu_B": 0, "new_bonds_angstrom": {"Ga142–Si229": 2.5, "H154–N272": 1.02, "Si218–O293": 1.62, "Si229–O293": 1.61}, "broken_bonds_angstrom": {"N153–H154": 2.33, "Si229–N285": 3.03}}], "r²SCAN": [{"eV_higher": 0.07, "net_spin_moment_mu_B": 0, "new_bonds_angstrom": {"Ga142–Si229": 2.49, "H154–N272": 1.03, "Si218–O293": 1.62, "Si229–O293": 1.61}, "broken_bonds_angstrom": {"N153–H154": 2.3, "Si229–N285": 3.04}}, {"eV_higher": 0.72, "net_spin_moment_mu_B": 0, "new_bonds_angstrom": {"Ga142–O293": 1.78, "Si218–Si229": 2.45, "Si229–O293": 1.59}, "broken_bonds_angstrom": {"Si229–N285": 2.65}}, {"eV_higher": 0.93, "net_spin_moment_mu_B": 0, "new_bonds_angstrom": {"Ga142–Si229": 2.49, "Si218–O293": 1.6, "Si229–O293": 1.63}, "broken_bonds_angstrom": {"Si229–N285": 3.04}}]}}, "run_times": ["r²SCAN relaxation in our DFT code, 26 runs (291 to 292 atoms): 58 to 1,755 s each on 16 vCPUs (AMD EPYC, AMD EPYC 9755, Intel Xeon).", "search of the defect's forms with the learned potential PET-MAD, 4 runs (291 to 292 atoms): 201 to 524 s each on 16 vCPUs (AMD EPYC, Intel Xeon).", "r²SCAN single point with a search for lower states in our DFT code, 4 runs (291 to 292 atoms): 122 to 234 s each on 16 vCPUs (AMD EPYC).", "r²SCAN rough single points on the proposed forms in our DFT code, 10 runs (291 to 292 atoms): 38 to 216 s each on 16 vCPUs (AMD EPYC, AMD EPYC 9755, Intel Xeon, Intel Xeon 6975P-C, Intel Xeon Platinum 8488C).", "relaxations with a learned potential, and not DFT, 12 runs (291 to 292 atoms): 8 to 18 s each on one shared H100.", "r²SCAN relaxation in our DFT code, 19 runs (291 to 292 atoms): 11 to 25 s each on one H100.", "HSE06 relaxation in our DFT code, 3 runs (291 to 292 atoms): 342 to 896 s each on 16 vCPUs (AMD EPYC, Intel Xeon).", "HSE06 single point with a search for lower states in our DFT code (292 atoms): 37 s on one H200.", "HSE06 relaxation in our DFT code (291 atoms): 414 s on 32 vCPUs (AMD EPYC).", "HSE06 single point with a search for lower states in our DFT code, 3 runs (291 atoms): 878 to 1,463 s each on 32 vCPUs (AMD EPYC, Intel Xeon).", "HISS single point with a search for lower states in our DFT code, 3 runs (291 atoms): 571 to 1,387 s each on 32 vCPUs (AMD EPYC, Intel Xeon).", "HISS single point with a search for lower states in our DFT code (292 atoms): 59 s on one H200.", "TASK single point with a search for lower states in our DFT code, 4 runs (291 to 292 atoms): 134 to 420 s each on 16 vCPUs (AMD EPYC, AMD EPYC 9755, Intel Xeon 6975P-C).", "r²SCAN single point with a search for lower states in our DFT code, 3 runs (292 atoms): 14 to 17 s each on one H100.", "HSE06 relaxation in our DFT code, 6 runs (292 atoms): 17 to 36 s each on one H100.", "HSE06 single point with a search for lower states in our DFT code, 3 runs (292 atoms): 37 to 47 s each on one H100.", "HISS single point with a search for lower states in our DFT code, 3 runs (292 atoms): 51 to 60 s each on one H100.", "TASK single point with a search for lower states in our DFT code, 3 runs (292 atoms): 13 to 16 s each on one H100."]}